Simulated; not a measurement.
{"formula": "C16H15ClN2OS", "space_group": "P-1", "property": "Bader charges", "method": {"name": "r²SCAN+rVV10, with Bader's analysis of the density", "program": "our DFT code", "known_error": "In our tests on over 100 crystals, our DFT code's and VASP's mean charges of an element differed by 0.01 e in the median, and by about 0.3 e at most, in perchlorates, where our DFT code's match a calculation with all the electrons."}, "notes": ["Sites are numbered by element in the order of the structure's list, and are given only where an element's atoms differ by 0.05 e or more.", "A Bader charge is not an oxidation state: in a salt it's usually smaller, and in an alloy it also counts how the atoms share the space.", "Our own script averages the atoms' charges, and gives any maximum of the density on a bond between two like atoms of a non-metal or metalloid to those atoms.", "The remaining notes are on the crystal's structure and ground state.", "In a crystal of molecules, the gap in r²SCAN+rVV10 was typically 35 to 45% narrower than by G₀W₀ in our tests."], "values": {"mean_charges_e": {"C": 0.15, "H": 0.11, "O": -1.22, "N": -1.32, "S": -0.01, "Cl": -0.25}, "charges_of_unlike_sites_e": {"C1": -0.04, "C2": 0.01, "C3": -0.02, "C4": 0.35, "C5": -0.01, "C6": 0.01, "C7": -0.03, "C8": -0.05, "C9": -0.02, "C10": -0.02, "C11": 0.04, "C12": 0.75, "C13": -0.02, "C14": 0.01, "C15": -0.02, "C16": 1.47, "H1": 0.05, "H2": 0.03, "H3": 0.1, "H4": 0.09, "H5": 0.05, "H6": 0.02, "H7": 0.08, "H8": 0.07, "H9": 0.05, "H10": 0.5, "H11": 0.03, "H12": 0.02, "H13": 0.09, "H14": 0.03, "H15": 0.48}, "mean_basin_volumes_Å3": {"C": 9.8, "H": 6.1, "O": 17.3, "N": 13.0, "S": 32.2, "Cl": 29.5}}, "structure": {"cell": {"a": 8.015, "b": 8.974, "c": 10.453, "alpha": 93.72, "beta": 93.21, "gamma": 100.23}, "sites": [["C", "2i", 0.0118, 0.3002, 0.0123], ["C", "2i", 0.0499, 0.0658, 0.8309], ["C", "2i", 0.0719, 0.9414, 0.7347], ["C", "2i", 0.1104, 0.9156, 0.1315], ["C", "2i", 0.1191, 0.4052, 0.6635], ["C", "2i", 0.1245, 0.3765, 0.5316], ["C", "2i", 0.1305, 0.8001, 0.0414], ["C", "2i", 0.172, 0.2849, 0.9751], ["C", "2i", 0.1929, 0.1695, 0.8849], ["C", "2i", 0.2272, 0.528, 0.7282], ["C", "2i", 0.2397, 0.4726, 0.4661], ["C", "2i", 0.3299, 0.0205, 0.3006], ["C", "2i", 0.3408, 0.6249, 0.6611], ["C", "2i", 0.3489, 0.5959, 0.5289], ["C", "2i", 0.3668, 0.1569, 0.8444], ["C", "2i", 0.4568, 0.7523, 0.7352], ["H", "2i", -0.0014, 0.3904, 0.0828], ["H", "2i", 0.0425, 0.145, 0.281], ["H", "2i", 0.0281, 0.331, 0.7142], ["H", "2i", 0.0393, 0.2813, 0.4807], ["H", "2i", 0.1033, 0.9863, 0.6423], ["H", "2i", 0.1758, 0.8862, 0.7673], ["H", "2i", 0.2263, 0.5501, 0.8311], ["H", "2i", 0.2569, 0.79, 0.0141], ["H", "2i", 0.2837, 0.3637, 0.0162], ["H", "2i", 0.3216, 0.0953, 0.1243], ["H", "2i", 0.3704, 0.151, 0.7397], ["H", "2i", 0.4058, 0.0533, 0.876], ["H", "2i", 0.4397, 0.665, 0.4745], ["H", "2i", 0.461, 0.2535, 0.8851], ["H", "2i", 0.4764, 0.8751, 0.5741], ["O", "2i", 0.4857, 0.7545, 0.8522], ["N", "2i", 0.2596, 0.0189, 0.1818], ["N", "2i", 0.4691, 0.1334, 0.3365], ["S", "2i", 0.2586, 0.8986, 0.4084], ["Cl", "2i", 0.248, 0.4396, 0.3014]], "relaxed_in": "r²SCAN+rVV10", "starting_structure": "a measured one from the Crystallography Open Database"}, "ground_state": {"method": "r²SCAN+rVV10", "program": "our DFT code", "energy_above_hull_meV_per_atom": 199, "magnetic_order": "none"}, "notes_on_the_results": {"notes": ["The basins leave out 4% of the cell, where the density is under 0.001 electrons per bohr³.", "The remaining notes are on the crystal's structure and ground state.", "Its volume ends 6% smaller than in the measured structure from which it began. The calculation leaves out thermal and zero-point expansion."]}, "run_times": {"this_property": ["Our DFT code, r²SCAN+rVV10 single point with Bader charges (72 atoms, 60 k-points): 78 s on 16 vCPUs (Intel Xeon)."]}}